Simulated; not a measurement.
{"formula": "Li3BS3", "space_group": "Pnma", "property": "point defect", "of": {"defect": "Be on B's site"}, "method": {"name": "HSE06 supercell at one k-point, with the atoms held where r²SCAN left them after a search in PBEsol, and corrected for its size", "program": "VASP 6.6.1, with our DFT code for the band gap and the permittivities, and pydefect 0.10.1 for the correction", "known_error": "Only two deep acceptors' levels were checked, which were 0.06 and 0.13 eV deeper than measured; it binds localised holes less deeply than our study in r²SCAN, by up to 2 eV in the widest gaps."}, "notes": ["Charges from +1 to −1 were calculated, in a supercell of 56 atoms whose images lie 10.2 Å apart. There, at one mean-value k-point, away from Γ, VASP relaxed ten defect structures with PBEsol, and then, with r²SCAN, the best at each charge that the defect held. A relaxation stops, often at its first step in the second functional, once it is predicted to gain under 4 meV more in the first or 8 meV in the second, and that gain is counted. One that runs out of steps may have up to 50 meV left. The size correction (after Kumagai and Oba) uses a static permittivity of 5.4 to 7.3 by axis.", "This Be has no valence electron left to give once the defect's charge is −1, so at +1 the further holes are on the host's atoms. Only the nearest neighbours are listed, so longer bonds may be left out.", "The remaining notes are on the crystal's structure and ground state.", "The gap in r²SCAN is typically 20 to 30% too narrow, by our tests."], "caution": "Some of these results are doubtful; see the notes after them.", "structure": {"cell": {"a": 8.117, "b": 10.099, "c": 6.164}, "sites": [["Li", "4c", 0.0045, 0.25, 0.0479], ["Li", "8d", 0.17, 0.5095, 0.6039], ["B", "4c", 0.3809, 0.25, 0.8824], ["S", "4c", 0.2976, 0.25, 0.1584], ["S", "8d", 0.078, 0.5939, 0.2417]], "relaxed_in": "r²SCAN", "starting_structure": "a measured one from the Crystallography Open Database"}, "values": {"host_band_gap_eV": 4.13, "stable_charges": [1, -1], "transition_levels": [{"charges": "+1/-1", "above_valence_band_eV": 0.92, "below_conduction_band_eV": 3.21}]}, "ground_state": {"method": "r²SCAN", "program": "our DFT code", "energy_above_hull_meV_per_atom": 0, "magnetic_order": "none"}, "notes_on_the_results": {"notes": ["VASP then ran HSE06 on three of the defect's structures and on the perfect cell, with the atoms held. Those are the states that were stable in r²SCAN or might become so, and the hybrid hasn't tested any other charge. The valence-band top is the perfect cell's highest level, moved by r²SCAN's step from its k-point to the true top, and the gap of 4.1 eV is HSE06's by our DFT code.", "As the Fermi level rises through the gap, the defect's charge goes from +1 to −1. (+1/−1) lies 0.92 eV above the valence-band top and 3.21 eV below the conduction-band bottom. It takes more than one electron at once (negative U), and there the charge 0 lies 0.17 eV higher.", "Counting from the valence-band top, the study from r²SCAN's energies, in the same gap, has (+1/0) unsettled at 0.37 eV; (0/−1) at 1.35 eV. That study's energy at a charge of 0 isn't plain r²SCAN's, whose self-interaction tends to spread a carrier. The trapped hole's energy is taken from its orbital, as calculated in the same structure without that carrier.", "At a charge of −1, it has 3 S at 2.02 Å, where B had 3 S at 1.83 Å. At a charge of +1, it has 3 S at 1.89 to 2.01 Å, where B had 3 S at 1.83 Å, and lies 0.4 Å off the site, and 3 Li atoms have moved 0.8 to 1.0 Å off their sites, and two S have formed a bond of 2.17 Å.", "With self-interaction taken out, the study in r²SCAN traps a hole 1.35 eV from the valence-band top, at a charge of 0. Methods can differ by half an eV or more on such a carrier, even on one structure.", "HSE06 often makes so wide a gap too narrow, by a few tenths of an eV or, in the widest, by over 2 eV, so levels may lie further from one edge or both than is given, and one just inside the true gap may be missed.", "The remaining notes are on the crystal's structure and ground state.", "Only estimates put some other structures of this formula higher, so one may still be lower. They rest partly on a stored DFT result in ABINIT's r²SCAN, shifted by a fit to the scale of our DFT code's r²SCAN, and partly on a structure that a learned potential relaxed, and DFT didn't."]}, "run_times": {"this_property": ["Our DFT code, r²SCAN single point (28 atoms, 24 k-points): 9 s on 4 vCPUs (AMD EPYC).", "Our DFT code, HSE06 single point with band energies (28 atoms, 12 k-points, bands at 4 k-points): 93 s on 16 vCPUs (AMD EPYC).", "Our DFT code, r²SCAN single point with band energies (28 atoms, 54 k-points, bands at 4 k-points): 5 s on 16 vCPUs (AMD EPYC).", "Our DFT code, r²SCAN DFPT Γ-point phonons, permittivity and Born charges with their ground state (28 atoms, 24 k-points, further k-points of its own for the field's response): 48 s on 16 vCPUs (AMD EPYC).", "pydefect, finite-size charge corrections, 19 runs: 2 to 8 s each on 4 vCPUs (AMD EPYC), summing to 1.9 min.", "Its runs, timed or not, include those on the perfect crystal, and the semilocal search for the defect's structures."]}}